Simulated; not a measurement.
{"series": "Core levels after adsorption of aromatic rings on bare monoclinic HfO₂(-111)", "what_changes": "the ring", "about": "These values are gathered from the members' own records, and the series may have further members that aren't given here. A pair of members is compared in the methods that have both. The methods disagree on it if two put it in opposite orders, each by more than any stated margin, and it's otherwise too close to tell if one is within that margin. Signs are counted likewise. A percentage is null where the mean size is within the margin. Agreement between methods doesn't show that they're right.", "quantities": [{"quantity": "N 1s binding energy from the clean face's vacuum level, in eV", "methods_and_checks": ["Plane-wave PAW DFT in VASP 6.6.1, as the difference of total energies with and without a core hole, corrected on a surface for the hole's periodic images. Each functional takes the same structure, which r²SCAN+rVV10 in our DFT code relaxed, mostly from a learned potential's proposal. Each element's binding energies are tied to one measured line, so the functionals' agreement on their size shows little, and it's their changes between members that test them. The runs have a frozen core, and on our test molecules r²SCAN's 2p shifts of Al, Si, P and S were on average 6 to 7% larger than all-electron PySCF's, by up to 0.6 eV, and some metals' were off by as large a share or more. A small shift whose initial- and final-state parts nearly cancel can be off by a larger one. A member with unlike atoms of an element gives the sort that its note names. Unless the quantity names an element, that atom can be of another element from one member to the next, as the one that binds comes first. Outside metals each face has its own zero, its vacuum level, so a change of binding energy between faces includes that of their potentials, and spectra wouldn't show it as it stands. Members can differ in their site and coverage, and their own records have the known errors."], "members": [{"member": "pyridine", "note": "1s of N in pyridine, bonded to 2 C, and to Hf of the surface; its sort is unchecked against measurements", "r²SCAN": 405.3, "HSE06": 405.41, "PBEsol": 405.35}, {"member": "benzotriazole", "note": "1s of N in benzotriazole, bonded to N and C, and to Hf of the surface; its own record has a doubt; its sort is unchecked against measurements. Its energy was slow to settle, probably as electrons drifted into a level that the hole pulls down, so every functional's value may include some or all of that transfer.", "HSE06": 406.26, "PBEsol": 406.11}]}, {"quantity": "shift of the named atom's line from the free molecule's, in eV", "methods_and_checks": ["Plane-wave PAW DFT in VASP 6.6.1, as the difference of total energies with and without a core hole, corrected on a surface for the hole's periodic images. Each functional takes the same structure, which r²SCAN+rVV10 in our DFT code relaxed, mostly from a learned potential's proposal. Each element's binding energies are tied to one measured line, so the functionals' agreement on their size shows little, and it's their changes between members that test them. The runs have a frozen core, and on our test molecules r²SCAN's 2p shifts of Al, Si, P and S were on average 6 to 7% larger than all-electron PySCF's, by up to 0.6 eV, and some metals' were off by as large a share or more. A small shift whose initial- and final-state parts nearly cancel can be off by a larger one. A member with unlike atoms of an element gives the sort that its note names. Unless the quantity names an element, that atom can be of another element from one member to the next, as the one that binds comes first. Outside metals each face has its own zero, its vacuum level, so a change of binding energy between faces includes that of their potentials, and spectra wouldn't show it as it stands. Members can differ in their site and coverage, and their own records have the known errors."], "members": [{"member": "pyridine", "note": "1s of N in pyridine, bonded to 2 C, and to Hf of the surface; counted from free pyridine's N bonded to 2 C; its sort is unchecked against measurements", "r²SCAN": 0.72, "HSE06": 0.79, "PBEsol": 0.67}, {"member": "thiophene", "note": "2p3/2 of S in thiophene, bonded to 2 C, and to Hf of the surface; counted from free thiophene's S bonded to 2 C; its sort is unchecked against measurements", "r²SCAN": -0.13, "HSE06": -0.11, "PBEsol": -0.2}, {"member": "benzotriazole", "note": "1s of N in benzotriazole, bonded to N and C, and to Hf of the surface; counted from free benzotriazole's N bonded to N and C; its own record has a doubt; its sort is unchecked against measurements. Its energy was slow to settle, probably as electrons drifted into a level that the hole pulls down, so every functional's value may include some or all of that transfer.", "HSE06": 0.95, "PBEsol": 0.85}]}, {"quantity": "C 1s binding energy from the clean face's vacuum level, in eV", "methods_and_checks": ["Plane-wave PAW DFT in VASP 6.6.1, as the difference of total energies with and without a core hole, corrected on a surface for the hole's periodic images. Each functional takes the same structure, which r²SCAN+rVV10 in our DFT code relaxed, mostly from a learned potential's proposal. Each element's binding energies are tied to one measured line, so the functionals' agreement on their size shows little, and it's their changes between members that test them. The runs have a frozen core, and on our test molecules r²SCAN's 2p shifts of Al, Si, P and S were on average 6 to 7% larger than all-electron PySCF's, by up to 0.6 eV, and some metals' were off by as large a share or more. A small shift whose initial- and final-state parts nearly cancel can be off by a larger one. A member with unlike atoms of an element gives the sort that its note names. Unless the quantity names an element, that atom can be of another element from one member to the next, as the one that binds comes first. Outside metals each face has its own zero, its vacuum level, so a change of binding energy between faces includes that of their potentials, and spectra wouldn't show it as it stands. Members can differ in their site and coverage, and their own records have the known errors."], "members": [{"member": "pyridine", "note": "1s of C in pyridine, bonded to H, N and C; its sort is unchecked against measurements", "r²SCAN": 291.43, "HSE06": 291.55, "PBEsol": 291.4}, {"member": "thiophene", "note": "1s of C in thiophene, bonded to H, C and S; its sort is unchecked against measurements", "r²SCAN": 290.37, "HSE06": 290.47, "PBEsol": 290.41}, {"member": "benzotriazole", "note": "1s of C in benzotriazole, bonded to N and 2 C; its sort is unchecked against measurements", "r²SCAN": 291.96, "HSE06": 292.06, "PBEsol": 291.98}], "agreement": {"margin": 0.1, "all methods": {"on_each_member's_sign": {"agree": 3, "disagree": 0}, "on_each_pair's_order": {"agree": 3, "disagree": 0}}, "HSE06 against r²SCAN": {"on_each_member's_sign": {"agree": 3, "disagree": 0}, "on_each_pair's_order": {"agree": 3, "disagree": 0}, "mean_difference": 0.107, "mean_absolute_difference_as_percent_of_the_mean_size": 0.0, "mean_absolute_difference_in_changes_between_members_as_percent_of_their_mean_size": 1.3}, "PBEsol against r²SCAN": {"on_each_member's_sign": {"agree": 3, "disagree": 0}, "on_each_pair's_order": {"agree": 3, "disagree": 0}, "mean_difference": 0.01, "mean_absolute_difference_as_percent_of_the_mean_size": 0.0, "mean_absolute_difference_in_changes_between_members_as_percent_of_their_mean_size": 4.4}}}, {"quantity": "shift from the substrate's own line, of a surface atom that the species has changed, in eV", "methods_and_checks": ["Plane-wave PAW DFT in VASP 6.6.1, as the difference of total energies with and without a core hole, corrected on a surface for the hole's periodic images. Each functional takes the same structure, which r²SCAN+rVV10 in our DFT code relaxed, mostly from a learned potential's proposal. Each element's binding energies are tied to one measured line, so the functionals' agreement on their size shows little, and it's their changes between members that test them. The runs have a frozen core, and on our test molecules r²SCAN's 2p shifts of Al, Si, P and S were on average 6 to 7% larger than all-electron PySCF's, by up to 0.6 eV, and some metals' were off by as large a share or more. A small shift whose initial- and final-state parts nearly cancel can be off by a larger one. A member with unlike atoms of an element gives the sort that its note names. Unless the quantity names an element, that atom can be of another element from one member to the next, as the one that binds comes first. Outside metals each face has its own zero, its vacuum level, so a change of binding energy between faces includes that of their potentials, and spectra wouldn't show it as it stands. Members can differ in their site and coverage, and their own records have the known errors."], "members": [{"member": "pyridine", "note": "4f7/2 of surface Hf bonded to 6 O, and to N of the species; its sort is unchecked against measurements", "r²SCAN": 0.03, "HSE06": 0.05, "PBEsol": 0.02}, {"member": "thiophene", "note": "4f7/2 of surface Hf bonded to 6 O, and to S of the species; its sort is unchecked against measurements", "r²SCAN": 0.09, "HSE06": 0.11, "PBEsol": 0.08}, {"member": "benzotriazole", "note": "4f7/2 of surface Hf bonded to 6 O, and to N of the species; its sort is unchecked against measurements", "r²SCAN": 0.12, "HSE06": 0.14, "PBEsol": 0.11}], "agreement": {"margin": 0.1, "all methods": {"on_each_member's_sign": {"agree": 1, "disagree": 0, "too_close_to_tell": 2}, "on_each_pair's_order": {"agree": 0, "disagree": 0, "too_close_to_tell": 3}}, "HSE06 against r²SCAN": {"on_each_member's_sign": {"agree": 1, "disagree": 0, "too_close_to_tell": 2}, "on_each_pair's_order": {"agree": 0, "disagree": 0, "too_close_to_tell": 3}, "mean_difference": 0.02, "mean_absolute_difference_as_percent_of_the_mean_size": null, "mean_absolute_difference_in_changes_between_members_as_percent_of_their_mean_size": null}, "PBEsol against r²SCAN": {"on_each_member's_sign": {"agree": 1, "disagree": 0, "too_close_to_tell": 2}, "on_each_pair's_order": {"agree": 0, "disagree": 0, "too_close_to_tell": 3}, "mean_difference": -0.01, "mean_absolute_difference_as_percent_of_the_mean_size": null, "mean_absolute_difference_in_changes_between_members_as_percent_of_their_mean_size": null}}}]}